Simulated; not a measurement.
{"formula": "AlAsO4", "space_group": "I4_1md", "property": "spin–orbit splittings at the band edges", "method": {"name": "r²SCAN with spin–orbit coupling", "program": "dft", "known_error": "In our tests on 11 semiconductors with no atom heavier than tellurium, r²SCAN's split-off energies were typically 5% under the measured ones (in Carrier and Wei, arXiv:cond-mat/0403409), while its gaps are usually too narrow, and its spin splittings have had only one test against measurement (Sakano et al., arXiv:1205.3005)."}, "notes": ["The bands, and so the gap, were made self-consistent with spin–orbit coupling, with no atom moved.", "The remaining notes are on the crystal's structure and ground state.", "The gap in r²SCAN is typically 20 to 30% too narrow, by our tests."], "caution": "The crystal's structure or ground state is in some doubt; see the notes after the results.", "structure": {"cell": {"a": 6.166, "c": 5.658}, "sites": [["Al", "4a", 0, 0, 0], ["As", "4a", 0, 0, 0.4805], ["O", "8b", 0, 0.1906, 0.7352], ["O", "8b", 0, 0.1954, 0.2514]], "relaxed_in": "r²SCAN", "starting_structure": "a calculated one from the Open Quantum Materials Database"}, "values": {"r²SCAN_gap_without_the_coupling_eV": 1.67, "r²SCAN_gap_with_the_coupling_eV": 1.68, "valence_top_at": "Γ", "conduction_bottom_at": "Γ", "valence_spin_splitting_meV": 0, "valence_spin_splitting_coefficient_α_eV_Å": "under 0.05", "conduction_spin_splitting_meV": 0, "conduction_spin_splitting_coefficient_α_eV_Å": "under 0.05"}, "ground_state": {"method": "r²SCAN", "program": "dft", "energy_above_hull_meV_per_atom": 22, "magnetic_order": "none"}, "notes_on_the_results": {"notes": ["Without the coupling, neither edge is a threefold level that lies clear of the other bands, so no split-off energy is given.", "Spins at the valence edge: the band's two branches lie within 1 meV of each other. Near Γ they have no splitting that is linear in k, or one with a coefficient under 0.05 eV Å.", "Spins at the conduction edge: the band's two branches lie within 1 meV of each other. Near Γ they have no splitting that is linear in k, or one with a coefficient under 0.05 eV Å. The fit gives about 0.034, which is too small to be resolved here.", "The remaining notes are on the crystal's structure and ground state.", "The crystal lies 22 meV per atom above another structure of this formula, a measured one (COD 9008401) in space group P3_221."]}, "run_times": {"this_property": ["r²SCAN+SOC single point with band energies (12 atoms, 5×5×5 k-mesh, with a search for the band edges over many further k-points): 9 s on 16 vCPUs (AMD EPYC)."]}}